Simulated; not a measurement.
{"film": "amorphous In–Ga oxide (In:Ga = 1:2)", "defect": "one H in an oxygen vacancy", "method": "Plane-wave PAW DFT in VASP 6.6.1, with the potentials In_d, Ga_d_GW, Zn, O and H, at 450 eV, in a periodic amorphous cell of about 72 metal atoms, made self-consistent at the one k-point (¼, ¼, ¼). Each run begins with a rough one in PBEsol, which in a charged cell gives a BRMIX warning, as it starts from neutral atoms. Every run is a single point at a structure that r²SCAN relaxed in our DFT code, in a cell that a learned potential had quenched. A defect's structure is a minimum from a search about one site. It needn't be the lowest there, nor its charge the stable one. The cell has one defect for about 100 O, and a uniform background cancels any charge. Its O are matched to the perfect film's by the least movement, which also names any vacant site, and a distance from the defect is from the nearest of that site and its H. r²SCAN and LAK are meta-GGAs, and HSE06 is a screened hybrid. A shift is a core electron's binding energy, as XPS sees it, less its element's mean in the perfect cell. An initial-state shift has no hole, and is that of the depth of r²SCAN's 1s level, for the metals too. A shift with the hole comes from the cost in total energy of taking an electron from one atom's O 1s, In 3d, Ga 2p or Zn 2p shell and out of the cell, while the valence electrons relax, without spin, and the atoms and the other core electrons are held. That cost less the 1s level's depth is set against its mean over eight O, or two atoms of that metal, drawn at random from the perfect cell, and the difference is added to the initial-state shift. A defect's cell is aligned with the perfect one on the levels of the half of the atoms that lie furthest from the defect. The atoms described are any hydroxyl's O, the nearest metal to any H on metal and, where electrons are trapped, the nearby metal or pair of metals whose spheres gain most s electrons in r²SCAN. Beside an H, those must also match the metals that hold the electrons in our DFT code. If that leaves no O or no metal, the most changed one is added, which is that within 4 Å whose 1s level the defect moves most, up or down. In, Ga and Zn count as bonded to O within 2.65, 2.35 and 2.5 Å, and to H within 2.45, 2.2 and 2.25, and H to O within 1.3.", "film's_making": "The film is modelled by 8 cubic, periodic and stoichiometric cells of 180 atoms, with no surface and no hydrogen of their own. A learned potential cooled each from a melt, at 10 K/ps from 1,900 to 700 K, at no pressure. r²SCAN relaxed the cells to zero pressure, though a cube keeps a shear stress of about 1 GPa, and aged them: it put a vacancy (neutral, and +2) or a proton at each O, or a hydride beside each metal atom, relaxed, undid that and relaxed again, and kept any form that was over 0.04 eV lower with no O–O or metal–metal bond. A wider search can still find lower ones. A sputtered or ALD film isn't made so, and its structure may differ.", "known_errors": "An initial-state shift can have the wrong sign beside a defect: in our first 450 or so defects, r²SCAN's hole added 0.4 to 1.0 eV at a hydroxyl, and took 0.3 to 1.0 eV from a metal with trapped electrons, 0.2 ± 0.1 from a hydride's metal and 0.1 ± 0.2 from an O beside a vacancy. Beside a charged defect that was alone, with no free carriers, the shifts would be roughly 0.2 eV higher for each positive charge and lower for each negative one, which can be 100% of them, and that isn't added. The few drawn atoms leave the zero of the shifts with a hole unsure by about 0.04 eV, or 8% of a shift of 0.5 eV. In five defects' cells, a cutoff of 600 eV or four k-points moved r²SCAN's shifts by at most 0.01 eV, or 2% of their mean size. Between gases, such shifts were within about 5% of those of PySCF with all electrons, though each metal had only two or three gases. No larger cell was tried, and no second code has repeated a film.", "lab_check": "Against hydroxyls' measured O 1s shifts in eight crystalline hydroxides and oxyhydroxides, r²SCAN's were 14% (0.16 eV) off on average, mostly too small, which passes our bar of 25%. LAK's and HSE06's were 12% off. In amorphous InGaZnO₄, ZnGa₂O₄ and ZnAl₂O₄, seven separations of O 1s from a metal's line, less the same in that metal's own oxide, were 92% (0.23 eV) off in r²SCAN, which misses that bar, though the sources themselves scatter by 0.1 to 0.3 eV. The shifts of metal–metal bonds in GaSe and InSe had the right sign and were 33% too small, but are too few for a test. No shift at a vacancy or a hydride was checked.", "series": "XPS shifts: single H atoms in oxygen vacancies in amorphous In–Ga oxide (In:Ga = 1:2)", "cell": {"name": "cell 2, site 159", "atoms_with_no_defect": "In24 Ga48 O108", "side_Å": 13.1, "film's_density_g/cm³": 5.82}, "charge": "+1", "hydrogen_is": "H on metal", "metals_about_the_vacant_site_in_the_perfect_film": "In4", "atoms_within_4_Å_of_the_defect_or_described_below,_by_their_numbers_in_this_cell,_xyz_in_Å": "the vacant site: -0.49 -0.45 0.21; H 179: 0.00 0.00 0.00; In 17: 1.01 -0.38 -1.56; In 20: -0.48 1.64 1.00; O 79: -2.24 0.66 0.49; In 22: -2.06 -0.51 -1.21; O 96: 2.36 0.89 -0.49; O 75: -0.71 0.40 -2.56; O 138: 1.69 -0.98 1.89; O 104: -0.72 -2.28 -1.91; O 146: -2.80 -2.34 -0.44; O 100: 1.19 2.03 2.03; O 133: -1.45 -1.71 2.98; O 82: 2.24 -2.07 -0.91; O 142: 0.36 -3.49 1.04; Ga 43: 1.95 -2.53 0.90; In 23: 2.90 0.72 1.51; O 167: -0.93 3.39 -0.16; In 6: -1.65 -3.45 1.88; In 15: 0.53 -1.38 3.58; Ga 26: -3.36 1.29 1.80; O 105: -1.82 1.96 2.79", "atoms": [{"line": "O 1s of atom 79", "is": "the most changed O within 4 Å", "neighbours_(and_how_many_O_each_metal_has)": "Ga at 1.83 Å (4 O), In at 2.08 Å (5 O), In at 2.08 Å (4 O)", "from_the_defect_Å": 2.09, "in_the_perfect_film": "Ga at 1.83 Å (4 O), In at 2.06 Å (5 O), In at 2.09 Å (5 O)", "moved_from_there_Å": 0.7, "initial-state_shift_in_r²SCAN_eV": -0.02, "of_which_the_change_from_the_perfect_film_eV": 0.36, "shift_with_the_hole_eV": {"r²SCAN": -0.09, "LAK": -0.09, "HSE06": -0.07}}, {"line": "In 3d of atom 17", "is": "the nearest metal to an H on metal", "neighbours": "O at 2.14, 2.14, 2.18, 2.34, 2.59 and 2.60 Å; H at 1.90 Å; nearest metal In at 3.09 Å", "from_the_defect_Å": 1.9, "in_the_perfect_film": "O at 2.11, 2.14, 2.15, 2.21, 2.33 and 2.38 Å; nearest metal In at 3.10 Å", "moved_from_there_Å": 0.38, "initial-state_shift_in_r²SCAN_eV": 0.82, "of_which_the_change_from_the_perfect_film_eV": 0.46, "shift_with_the_hole_eV": {"r²SCAN": 0.64, "LAK": 0.67, "HSE06": 0.64}}], "other_atoms_within_4_Å": {"columns": "the atom (and its neighbours), its distance from the defect in Å, its initial-state shift in r²SCAN, and the change in that from the perfect film, in eV", "rows": ["In 20 (4 O and 1 H, was 5 O) 1.98 0.53 0.16", "In 22 (5 O and 1 H, was 5 O) 2.12 0.20 0.40", "O 96 (In2Ga) 2.57 -0.03 -0.11", "O 75 (In2Ga) 2.68 0.04 0.03", "O 138 (In2Ga) 2.72 0.14 0.16", "O 104 (In3Ga, was In2Ga) 2.81 -0.35 0.18", "O 146 (InGa2, was In2Ga2) 3.05 0.08 -0.26", "O 100 (In2Ga) 3.11 -0.22 0.04", "O 133 (In2Ga) 3.18 0.27 0.04", "O 82 (InGa2) 3.18 0.80 0.18", "O 142 (InGa2) 3.26 0.06 -0.10", "Ga 43 (4 O) 3.28 0.24 0.08", "In 23 (5 O) 3.35 -0.04 -0.03", "O 167 (InGa2) 3.52 0.63 0.14", "In 6 (5 O, was 6 O) 3.62 0.23 -0.07", "In 15 (5 O) 3.64 -0.06 0.09", "Ga 26 (4 O) 3.71 -0.01 0.07", "O 105 (In2Ga2) 3.77 0.70 0.05"]}, "initial-state_shifts_in_r²SCAN_of_the_cell's_107_O": {"mean_change_from_the_perfect_film_of_the_12_within_4_Å_eV": 0.06, "greatest_eV": {"here": 1.06, "at_the_same_sites_in_the_perfect_film": 0.82}, "number_over_+0.8_eV": {"here": 3, "at_the_same_sites_in_the_perfect_film": 1}}, "rough_addition_to_the_shifts_beside_the_defect_if_it_were_alone,_with_no_background_or_free_carriers,_as_a_point_charge_in_the_film's_calculated_static_permittivity_eV": 0.2, "mean_seconds_for_one_hole_on_16_vCPUs,_with_the_last_two_starting_from_r²SCAN's_orbitals": {"the start in PBEsol": 298, "r²SCAN": 518, "LAK": 600, "HSE06": 3227}, "run_times": ["r²SCAN ground state, with core levels and field gradients, in VASP, 2 runs (180 atoms): 604 to 780 s each on 16 vCPUs (AMD EPYC, Intel Xeon).", "single points with a core hole in r²SCAN, then LAK, then HSE06, in VASP, 2 runs (180 atoms): 4,258 to 5,031 s each on 16 vCPUs (AMD EPYC).", "LAK ground state, with core levels and field gradients, in VASP (180 atoms): 822 s on 16 vCPUs (Intel Xeon).", "HSE06 ground state, with core levels and field gradients, in VASP (180 atoms): 3,048 s on 16 vCPUs (Intel Xeon)."]}